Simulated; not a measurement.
{"what": "The least recoil energy that knocks MoH off a surface, as in sputtering and in the ion step of plasma atomic layer etching", "surface": "bare Mo(110), then modified (added H: 4 in the cell, or 4.8 per nm²)", "kick": "It's given to the group MoH, led by its Mo, with ligands that it shared with its neighbours, along the outward normal.", "series": "Other records change the material, its ending, the modifier, its coverage, the kicked atoms or the angle.", "method": "Born–Oppenheimer molecular dynamics in plane-wave PAW DFT, with r²SCAN in VASP, a cutoff of 400 eV and no dipole correction. It has a shifted 2×2 mesh, Gaussian smearing of 0.2 eV, whose free energy it follows, and the PAW files H and Mo.", "search": "The kicked atoms are given one common velocity, and the rest start still, at 0 K. Velocity Verlet moves them on VASP's forces, with no thermostat and a time step that keeps each move under about 0.1 Å. As bonds stretch, the electrons are solved again from spin-polarised starts, and a lower state is taken. A trial near the threshold then goes back to about where that state became the lower. The energy that it still gains is added to the outward motion of the kicked atoms and their ligands. A trial ends once the leading atom has turned back, or has come clear, with whatever it carries, by 2.5 Å more than the covalent radii's sum and at least 4 Å, or by 0.8 Å less once it's over the whole slab and pulled by under 0.2 eV/Å. One that does neither in 1.6 ps or 700 steps, or that nears the slab's next image, counts as not leaving. One that is clear counts as leaving if it has energy to spare. That is its kinetic energy along the normal, less the binding that remains and the numerical drift of the total energy, of which a hot molecule, or one with atoms that weren't kicked, is charged only its rise's share. The binding comes from the slab and the fragment calculated apart, each neutral and as it stands. Kicks are tried until one that takes it off and one that doesn't lie within 6%. That assumes that a stronger kick never does less, which can fail where the atom runs into others or can take them with it. Where that seemed likely, a weaker kick was tried too.", "limits": "This is one site and one direction, and counts only the first flight. What leaves is taken to be neutral, and the electrons stay in their lowest state that was found. Their total spin is free to change, which a real flight may be too quick for, and would then cost more. There are no vibrations, which would spread the threshold, and no spin–orbit coupling, which would lower it for a heavy open-shell atom. It isn't the ion energy at which sputtering begins, since an ion passes on only part of its energy, and that has to be turned outwards.", "check_against_measurements": "Three thresholds in r²SCAN were checked against electron-beam damage. A threshold's largest part is the energy to free an atom, which was checked by 24 elements' cohesive energies, without zero-point or spin–orbit terms. In r²SCAN those are a mean of 0.36 eV (6%) off, and the differences between elements 0.51 eV (25%), of which 94% have the right sign. The three thresholds meet the marks that were set beforehand, but those differences miss theirs, of 20%, so a comparison between elemental solids is rough. Mo's own cohesive energy is 5.70 eV, 16.5% under the measured one (Kittel, 2005). Its bonds to other elements weren't checked.", "slab": "Mo₆₀H₄, over 84 Å². The slab was cut from the bulk crystal, with 5 atomic layers. The lowest 2 are held at the bulk's places. The modified layer is the lowest, in r²SCAN+rVV10 in our DFT code, of those that learned potentials proposed after 7,482 trial structures. A plasma leaves a layer that is less ordered, and often thicker. Its lattice is r²SCAN+rVV10's, from our DFT code. Its free atoms were relaxed in r²SCAN in VASP, to a largest force of 0.04 eV/Å.", "threshold_in_r²SCAN": {"eV": 7.75, "between_eV": [7.543, 7.958], "found": "as the middle of those two kicks, to within 2.7%", "the_Mo_leaves_just_above_it_as": "Mo"}, "the_kicked_atoms": {"about": "In r²SCAN, before the kick. Bonds are judged by distance, up to 1.25 times the covalent radii's sum, but none is counted between a compound's cations, and only one for an H on a non-metal. Bader's charges scatter by about 0.1 e between like atoms.", "kicked_mass_Da": 97.0, "depth_of_the_Mo_under_the_highest_atom_Å": 1.1, "bonds_to_the_rest_Å": {"Mo–Mo": [2.67, 2.69, 2.7, 2.73, 2.74, 2.8, 3.08, 3.1, 3.12, 3.16], "Mo–H": [2.02], "H–Mo": [1.96, 2.02]}, "bonds_within_the_group_Å": {"Mo–H": [2.01]}, "in_the_way": "Going straight, a kicked Mo would pass 1.70 Å from H 60. They're 2.02 Å apart at rest, and their covalent radii sum to 1.85.", "Bader_charges_e": {"the_kicked_Mo": 0.21, "the_whole_group": -0.24, "mean_of_the_atoms_that_hold_it": {"H": -0.43, "Mo": 0.08}}}, "frozen_removal_energy": {"about": "The energy to take the kicked atoms far away with every atom frozen, theirs and the slab's, as single points on the r²SCAN structure. The slab and the free atoms are each neutral, and each the lowest that a few starting spins led to. The other methods start from r²SCAN's electronic states, and only rVV10 has long-range dispersion. Nothing relaxes, so it's more than a desorption energy.", "eV": {"r²SCAN": 8.61, "r²SCAN+rVV10": 9.03, "PBEsol": 10.12, "RPBE": 7.97}, "the_methods": "agree that it costs energy", "spread_eV": 2.14, "spread_%_of_r²SCAN's": 24.9, "moments_in_r²SCAN_μB": {"free MoH": 5, "the slab that is left": 0.0}}, "trials_in_r²SCAN": [{"kick_eV": 7.543, "outcome": "the Mo turned back", "after_fs": 399, "steps_calculated": 182, "highest_rise_of_the_group's_centre_Å": 3.97, "gained_by_changes_of_spin_state_eV": 0.02, "drift_of_the_total_energy_%_of_the_kick": 0.2}, {"kick_eV": 7.958, "outcome": "Mo leaves", "kicked_atoms_that_the_Mo_left_behind": ["H"], "after_fs": 258, "steps_calculated": 118, "highest_rise_of_the_group's_centre_Å": 4.46, "kinetic_energy_along_the_normal_eV": 0.26, "binding_that_remains_eV": 0.16, "spare_eV": 0.09, "gained_by_changes_of_spin_state_eV": 0.02, "drift_of_the_total_energy_%_of_the_kick": 0.1}, {"kick_eV": 12.36, "outcome": "Mo leaves", "kicked_atoms_that_the_Mo_left_behind": ["H"], "after_fs": 122, "steps_calculated": 58, "highest_rise_of_the_group's_centre_Å": 4.55, "kinetic_energy_along_the_normal_eV": 4.76, "binding_that_remains_eV": 0.15, "spare_eV": 4.6, "gained_by_changes_of_spin_state_eV": 0.01, "drift_of_the_total_energy_%_of_the_kick": 0.1}], "the_slowest_flight_that_left": {"about": "In r²SCAN, after the kick of 7.958 eV. The rise, the kinetic energy and the pull are along the normal, for the centre of mass of the kicked atoms with any ligands that hung on them, less any that have broken away. Their moment is that within the PAW spheres, which hold only part of it.", "columns": ["fs", "rise_Å", "kinetic_energy_eV", "the_cell's_potential_energy_eV", "pull_back_eV_per_Å", "moment_μB"], "rows": [[13.99, 0.54, 6.82, 0.96, 3.06, 0.0], [27.19, 1.0, 5.69, 2.12, 2.11, 2.24], [44.79, 1.56, 4.31, 3.4, 2.7, 3.03], [62.39, 2.04, 3.17, 4.58, 2.37, 3.7], [84.39, 2.53, 2.02, 5.71, 1.9, 4.13], [110.79, 3.0, 1.19, 6.59, 1.33, 4.32], [150.39, 3.52, 0.65, 7.02, 0.94, 4.47], [198.79, 4.0, 0.4, 7.24, 0.54, 4.53]], "hardest_pull_eV_per_Å": 3.06, "at_a_rise_of_Å": 0.54, "as_Mo_comes_clear": {"angle_from_the_normal_deg": 8, "kinetic_energy_of_its_sideways_motion_eV": 0.01, "kinetic_energy_of_the_slab_eV": 0.26, "largest_move_of_an_atom_of_the_slab_Å": 0.48}}, "tests_of_the_method": {"The frozen removal energy in r²SCAN on a shifted 4×4 mesh": {"eV": 8.57, "difference_eV": -0.04, "difference_%": -0.5}}, "structure": {"about": "In Å, with atoms counted from 0.", "cell": [[10.428, 0.0, 0.0], [-3.792, 8.044, 0.0], [0.0, 0.0, 24.0]], "symbols": ["Mo", "Mo", "Mo", "Mo", "Mo", "Mo", "Mo", "Mo", "Mo", "Mo", "Mo", "Mo", "Mo", "Mo", "Mo", "Mo", "Mo", "Mo", "Mo", "Mo", "Mo", "Mo", "Mo", "Mo", "Mo", "Mo", "Mo", "Mo", "Mo", "Mo", "Mo", "Mo", "Mo", "Mo", "Mo", "Mo", "Mo", "Mo", "Mo", "Mo", "Mo", "Mo", "Mo", "Mo", "Mo", "Mo", "Mo", "Mo", "Mo", "Mo", "Mo", "Mo", "Mo", "Mo", "Mo", "Mo", "Mo", "Mo", "Mo", "Mo", "H", "H", "H", "H"], "positions": [[-0.474, 4.692, 2.0], [0.0, 7.373, 2.0], [1.422, 0.67, 2.0], [1.896, 3.352, 2.0], [2.37, 6.033, 2.0], [4.266, 2.011, 2.0], [4.74, 4.692, 2.0], [5.214, 7.373, 2.0], [6.636, 0.67, 2.0], [7.11, 3.352, 2.0], [-2.844, 6.033, 2.0], [-0.948, 2.011, 2.0], [0.948, 5.362, 4.223], [5.214, 0.0, 4.223], [2.844, 1.341, 4.223], [3.318, 4.022, 4.223], [3.792, 6.703, 4.223], [5.688, 2.681, 4.223], [6.162, 5.362, 4.223], [0.0, 0.0, 4.223], [8.058, 1.341, 4.223], [-1.896, 4.022, 4.223], [-1.422, 6.703, 4.223], [0.474, 2.681, 4.223], [2.369, 6.033, 6.452], [6.635, 0.669, 6.446], [4.267, 2.011, 6.449], [4.74, 4.693, 6.445], [3.8, 6.702, 8.684], [8.053, 1.334, 8.691], [5.691, 2.677, 8.67], [6.168, 5.36, 8.691], [5.226, 7.351, 10.817], [-0.935, 1.989, 10.791], [7.127, 3.332, 10.818], [-2.857, 6.068, 10.814], [7.109, 3.351, 6.448], [11.376, -2.01, 6.446], [9.008, -0.67, 6.448], [9.478, 2.013, 6.445], [8.528, 4.014, 8.683], [12.795, -1.341, 8.7], [10.43, -0.005, 8.669], [10.901, 2.678, 8.694], [9.993, 4.669, 10.855], [3.788, -0.669, 10.807], [11.854, 0.64, 10.839], [1.904, 3.338, 10.825], [8.059, 8.715, 6.45], [12.322, 3.352, 6.445], [9.956, 4.693, 6.452], [10.427, 7.373, 6.448], [9.478, 9.389, 8.682], [13.748, 4.02, 8.694], [11.381, 5.353, 8.679], [11.852, 8.043, 8.7], [10.928, 10.032, 10.838], [4.743, 4.667, 10.79], [12.797, 5.985, 10.853], [2.826, 8.751, 10.814], [4.458, -2.084, 11.954], [8.277, 4.591, 11.894], [2.58, 1.896, 11.93], [3.514, 7.261, 11.893]], "held_atoms": [0, 1, 2, 3, 4, 5, 6, 7, 8, 9, 10, 11, 12, 13, 14, 15, 16, 17, 18, 19, 20, 21, 22, 23], "kicked_atoms": [44, 61], "direction_of_the_kick": [0, 0, 1], "moves_of_over_0.2_Å_by_the_end_of_the_trial_at_7.958_eV": {"Mo 44": [-0.17, 0.12, 4.51], "H 60": [0.37, 0.31, 0.05]}}, "run_times": ["r²SCAN relaxation in VASP (64 atoms): 1,120 s on 32 vCPUs (Intel Xeon).", "single point in VASP (r²SCAN), 6 runs (62 to 64 atoms): 332 to 1,112 s each on 32 vCPUs (AMD EPYC, Intel Xeon).", "single points of a free atom or molecule in VASP, in several spin states (r²SCAN), 2 runs (1 to 2 atoms): 192 to 260 s each on 16 vCPUs (AMD EPYC).", "a leg of a r²SCAN trajectory in VASP, 10 runs (64 atoms): 1,806 to 6,626 s each on 32 vCPUs (AMD EPYC, Intel Xeon).", "single points in VASP (r²SCAN, r²SCAN+rVV10, PBEsol, RPBE), 2 runs (62 to 64 atoms): 348 to 381 s each on 32 vCPUs (Intel Xeon).", "single points of a free atom or molecule in VASP, in several spin states (r²SCAN, r²SCAN+rVV10, PBEsol, RPBE) (2 atoms): 281 s on 16 vCPUs (Intel Xeon).", "r²SCAN single point in VASP, with Bader's charges by critic2 (64 atoms): 318 s on 32 vCPUs (AMD EPYC)."]}